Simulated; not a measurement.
{"formula": "Mn2CoSb", "space_group": "Imm2", "property": "altermagnetism and spin splitting", "method": {"name": "r²SCAN", "program": "dft", "known_error": "Its classing of a given order agreed with a second analysis for all 137 antiferromagnets in our tests, so it is as sure as the calculated order and structure."}, "notes": ["These values belong to the calculated collinear order, which may well not be the real one, and another order would have others.", "The values leave out spin–orbit coupling.", "The remaining notes are on the crystal's structure and ground state.", "r²SCAN puts the magnetic metals Cr, Fe and Co too low in energy beside many of their compounds, so one that has been made can seem unstable, most of all where that element is among its competing phases.", "r²SCAN can give a metal moments that are too large, or that the real one lacks, and can choose the wrong order.", "r²SCAN's large moments on Mn made several metals' volumes over 5% too large in our tests."], "caution": "The crystal's structure or ground state is in some doubt; see the notes after the results.", "structure": {"cell": {"a": 3.857, "b": 3.98, "c": 7.893}, "sites": [["Mn", "2a", 0, 0, 0], ["Mn", "2b", 0, 0.5, 0.2524], ["Co", "2a", 0, 0, 0.5149], ["Sb", "2b", 0, 0.5, 0.7556]], "relaxed_in": "r²SCAN", "starting_structure": "a calculated one from the Materials Project"}, "values": {"is_altermagnet": false, "largest_spin_moment_within_a_sphere_μB": 3.73}, "ground_state": {"method": "r²SCAN", "program": "dft", "energy_above_hull_meV_per_atom": 215, "magnetic_order": "antiferromagnetic"}, "notes_on_the_results": {"notes": ["In the calculated order, spins are parallel out to 2.69 Å, and opposed in all of the Mn1–Mn2 pairs at 2.75 Å and in none of the Co–Mn1 pairs at 2.77 Å. An element's sites are numbered as they come in the structure. The real crystal's pattern can be another.", "It isn't an altermagnet, since a translation takes one spin's atoms to the other's, which makes the two spins' bands the same at every k-point. None of the orders that were searched is one.", "The remaining notes are on the crystal's structure and ground state.", "The crystal's relaxation began in space group F-43m with 4 atoms in the primitive cell, and didn't keep that symmetry.", "Against the structure on which the magnetic orders were first compared, the lowest one's relaxation strains the crystal by up to 23.7% and shifts atoms by up to 0.06 Å."]}}